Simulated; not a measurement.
{"formula": "KMgVBr6", "space_group": "C2/c", "property": "band gap", "method": {"name": "HSE06, without phonons or spin–orbit coupling", "program": "dft", "known_error": "In our tests on 44 magnetic insulators of 3d metals, HSE06 missed the measured gap, mostly an edge of absorption, by 0.7 eV on average, and was usually too wide."}, "notes": ["The least direct gap is taken within one spin.", "Excitations within a partly filled d shell can absorb light far below this gap.", "Coordinates of k are in the reciprocal axes of the conventional cell.", "The remaining notes are on the crystal's structure and ground state.", "r²SCAN+U+rVV10 can choose the wrong magnetic order, or give one to a crystal that really has none.", "With a U, an order of the d orbitals can distort a crystal far more than it really does."], "caution": "The crystal's structure or ground state is in some doubt; see the notes after the results.", "structure": {"cell": {"a": 6.745, "b": 11.691, "c": 14.035, "beta": 90.44}, "sites": [["K", "4a", 0, 0, 0], ["Mg", "4e", 0, 0.3335, 0.25], ["V", "4e", 0, 0.6679, 0.25], ["Br", "8f", 0.1254, 0.4944, 0.8575], ["Br", "8f", 0.1766, 0.1882, 0.8564], ["Br", "8f", 0.1924, 0.1812, 0.3558]], "relaxed_in": "r²SCAN+U+rVV10 (U = 1 eV on V)", "starting_structure": "a calculated one from the Alexandria database"}, "values": {"band_gap_eV": 2.64, "gap_type": "indirect", "valence_top_at": "Γ", "conduction_bottom_at": "zone-boundary point k = (0, 1, 0)", "least_direct_gap_eV": 2.68, "least_direct_gap_at": "zone-boundary point k = (0, 1, 0.5)", "sizes_of_the_largest_moments_within_atomic_spheres_μB": {"V": 1.84}}, "ground_state": {"method": "r²SCAN+U+rVV10", "program": "dft", "energy_above_hull_meV_per_atom": 27, "band_gap_eV": 1.4, "magnetic_order": "ferromagnetic", "kind_of_order_is_decided_in_this_method": false}, "notes_on_the_results": {"notes": ["Both edges belong to the majority spin.", "The remaining notes are on the crystal's structure and ground state.", "The crystal's relaxation began in space group P-31c with 18 atoms in the primitive cell, and didn't keep that symmetry.", "The magnetic order is undecided, since the lowest states are too close to rank with confidence."]}, "run_times": {"this_property": ["HSE06 single point with band energies (18 atoms, 18 k-points, bands at 6 k-points, spin-polarised): 1.9 min on 16 vCPUs (Intel Xeon)."]}}